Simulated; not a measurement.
{"formula": "TiMoGaC", "space_group": "P6_3mc", "property": "electric field gradients and quadrupole couplings", "method": {"name": "r²SCAN", "program": "dft", "known_error": "In our tests on 74 crystals, 83 quadrupole couplings of various elements lay typically 10% from the measured ones, and within 25% four times in five, though small ones can be far off."}, "notes": ["The gradients are for atoms at rest. Vzz is the tensor's principal value of largest size. A coupling is the size of eQVzz/h, for the isotope's tabulated quadrupole moment Q (Stone, IAEA, INDC(NDS)-0833, 2021)."], "caution": "Some of these results are doubtful; see the notes after them.", "values": {"sites": {"Ti": {"Vzz_1e21_V_per_m2": 2.51, "asymmetry": 0.0, "isotope": "49Ti", "quadrupole_coupling_size_MHz": 15.0, "highest_NQR_line_MHz": 3.22}, "Mo": {"Vzz_1e21_V_per_m2": -0.62, "asymmetry": 0.0, "isotope": "95Mo", "quadrupole_coupling_size_MHz": 0.332, "highest_NQR_line_MHz": 0.1}, "Ga": {"Vzz_1e21_V_per_m2": -14.1, "asymmetry": 0.0, "Vzz_axis": "along c", "isotope": "69Ga", "quadrupole_coupling_size_MHz": 58.5, "highest_NQR_line_MHz": 29.2}, "C": {"Vzz_1e21_V_per_m2": -0.16, "asymmetry": 0.0}}}, "structure": {"cell": {"a": 3.044, "c": 13.218}, "sites": [["Ti", "2b", "1/3", "2/3", 0], ["Mo", "2b", "1/3", "2/3", 0.3246], ["Ga", "2b", "1/3", "2/3", 0.6636], ["C", "2a", 0, 0, 0.414]], "relaxed_in": "r²SCAN", "starting_structure": "a calculated one from the Open Quantum Materials Database"}, "ground_state": {"method": "r²SCAN", "program": "dft", "energy_above_hull_meV_per_atom": 18, "magnetic_order": "none"}, "notes_on_the_results": {"notes": ["By Löwdin's projections, Ga's p orbital along the axis of Vzz holds 1.01 electrons, and the two across it 0.65 each on average. These counts move charge from anions to cations, so they compare only between sites with like neighbours, and to about 0.03 electron. In our tests such counts followed large changes of a gradient, but not always those of about 10%.", "At Ti, Mo and C, a coarser mesh of k-points may change the gradient by up to a quarter, or by 0.04 × 10²¹ V/m² where it is small."]}, "run_times": {"this_property": ["r²SCAN single point with electric field gradients (8 atoms, 5,103 k-points): 16 s on 16 vCPUs (AMD EPYC).", "r²SCAN single point with electric field gradients (8 atoms, 2,205 k-points): 24 s on 4 vCPUs (AMD EPYC).", "r²SCAN single point (8 atoms, 1,024 k-points): 22 s on 4 vCPUs (AMD EPYC).", "Together these used 7.3 vCPU-minutes."]}}